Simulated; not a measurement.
{"formula": "Fe2Pd4Pt3", "space_group": "C2/m", "property": "relaxed structure and formation energy", "method": {"name": "r²SCAN", "program": "dft", "known_error": "On magnetic metals in our tests, it missed measured formation enthalpies by 0.08 eV per atom and volumes by 2% on average. Its competing phases and elements may have used any of our builds. Put on one zero, their energies agreed within 0.13 meV per atom in nine of ten, but about one magnetic run in fifty ended in another state."}, "notes": ["A learned potential took the relaxation's first steps, and DFT finished it. No distortion of lower symmetry was looked for, except any that an order of spins or orbitals brings, so the crystal may be unstable against one.", "The values with spin–orbit coupling rest on a further run, with no atom moved and the spins started along c. All the others leave it out.", "The hull is built from a list of measured and predicted phases of these elements, in the same method. Most of those were relaxed by a learned potential and then loosely by DFT, which in a few left the potential's cell as it was.", "In our tests the cohesive energies of 22 transition metals missed by 0.4 eV per atom on average, and a compound carries its elements' errors in proportion.", "The states at the Fermi level are averaged over about 0.1 eV.", "A label such as Pd1 counts that element's sites, in the structure's order.", "The formation energy is relative to ferromagnetic bcc Fe, fcc Pd (ferromagnetic in r²SCAN, unlike the real metal; the moments lower that metal by about 10 meV per Pd atom) and fcc Pt.", "Our list of phases has no other structure of this formula, so none was compared.", "r²SCAN puts the magnetic metals Cr, Fe and Co too low in energy beside many of their compounds, so one that has been made can seem unstable, most of all where that element is among its competing phases. In our tests, the formation energies of CoSb, Co₂P, Zr₂Co, HfCo₂, FeGe, FeSi and Cr₃Si lay about 0.1 to 0.2 eV per atom above measured ones, but those of Pt's alloys with Cr or Fe (CrPt₃, FePt, FePt₃ and Fe₃Pt) lay about as far below.", "r²SCAN can give a metal moments that are too large, or that the real one lacks, and can choose the wrong order."], "values": {"formation_energy_eV_per_atom": -0.184, "energy_above_hull_meV_per_atom": 35, "cohesive_energy_eV_per_atom": 4.94, "band_gap_eV": 0.0, "states_at_fermi_level_per_eV_per_atom": 0.79, "unenhanced_sommerfeld_coefficient_mJ_per_K2_per_mol_of_atoms": 1.85, "density_g_per_cm3": 14.2, "volume_Å3_per_atom": 14.59, "magnetic_order": "ferromagnetic", "kind_of_order_is_decided_in_this_method": true, "net_moment_μB_per_formula_unit": 9.07, "formation_energy_with_spin_orbit_eV_per_atom": -0.176, "band_gap_with_spin_orbit_eV": 0.0, "states_at_fermi_level_with_spin_orbit_per_eV_per_atom": 0.79, "dimensions_of_bonding": 3, "is_polar": false, "nearest_neighbours_Å": {"Fe–Pd": 2.7, "Fe–Pt": 2.71, "Pd–Pt": 2.71}, "neighbours": {"Fe": "7 Pd at 2.70 to 2.78 Å and 5 Pt (1 at 2.71, 2 at 2.72 and 2 at 2.75 Å) [cuboctahedron]", "Pd1": "3 Fe (1 at 2.70 and 2 at 2.76 Å), 6 Pt (1 at 2.71, 1 at 2.74 and 4 at 2.77 Å) and 3 Pd (2 at 2.73 and 1 at 2.77 Å) [cuboctahedron]", "Pd2": "4 Fe (1 at 2.71, 1 at 2.74 and 2 at 2.78 Å), 4 Pd (2 at 2.71 and 2 at 2.73 Å) and 4 Pt (2 at 2.74, 1 at 2.75 and 1 at 2.77 Å) [cuboctahedron]", "Pt1": "8 Pd (2 at 2.71, 4 at 2.74 and 2 at 2.75 Å) and 4 Fe at 2.75 Å [cuboctahedron]", "Pt2": "3 Fe (1 at 2.71 and 2 at 2.72 Å), 3 Pt (2 at 2.72 and 1 at 2.79 Å) and 6 Pd (1 at 2.74 and 5 at 2.77 Å) [cuboctahedron]"}, "shortest_distances_of_other_pairs_Å": {"Fe–Fe": 3.88}, "lowest_mixture_of_other_formulas": [{"formula": "FePdPt2", "space_group": "P4/mmm", "share_of_atoms": 0.667, "formation_energy_eV_per_atom": -0.261, "structure_is_by_analogy": true}, {"formula": "FePd5", "space_group": "Cmmm", "share_of_atoms": 0.333, "formation_energy_eV_per_atom": -0.135, "structure_is_from": "Alexandria"}], "energy_above_that_mixture_meV_per_atom": 35}, "structure": {"cell": {"a": 8.696, "b": 3.901, "c": 8.19, "beta": 109.09}, "sites": [["Fe", "4i", 0.332, 0, 0.7756], ["Pd", "4i", 0.0034, 0, 0.6703], ["Pd", "4i", 0.3342, 0, 0.1073], ["Pt", "2a", 0, 0, 0], ["Pt", "4i", 0.3302, 0, 0.4441]], "relaxed_in": "r²SCAN", "before_relaxation": {"source": "a calculated one from the Alexandria database", "space_group": "C2/m", "cell": {"a": 8.754, "b": 3.923, "c": 8.258, "beta": 108.87}, "sites": [["Fe", "4i", 0.3323, 0, 0.7755], ["Pd", "4i", 0.003, 0, 0.6706], ["Pd", "4i", 0.3336, 0, 0.1079], ["Pt", "2a", 0, 0, 0], ["Pt", "4i", 0.3299, 0, 0.444]]}}, "run_times": {"relaxation_and_ground_state": ["The learned potential PET-OMat, first guess at the structure, which DFT may not use (9 atoms): 11 s on 4 vCPUs (AMD EPYC).", "r²SCAN single point, 4 runs (9 atoms): from 12 s (72 k-points, spin-polarised) to 32 s (240 k-points, spin-polarised, light settings) on 4 vCPUs (AMD EPYC), summing to 83 s.", "r²SCAN single point, 17 runs (spin-polarised): from 8 s (9 atoms, 288 k-points, light settings) to 71 s (36 atoms, 96 k-points, light settings) on 16 vCPUs (AMD EPYC), summing to 6.0 min.", "r²SCAN relaxation, 3 runs (spin-polarised): from 23 s (9 atoms, 288 k-points, 5 steps) to 32 s (9 atoms, 675 k-points, 4 steps) on 16 vCPUs (AMD EPYC), summing to 82 s.", "r²SCAN single point (9 atoms, 240 k-points, spin-polarised, light settings): 67 s on 4 vCPUs (AMD EPYC).", "r²SCAN single point with band energies (9 atoms, 675 k-points, bands at 482 k-points, spin-polarised): 38 s on 16 vCPUs (AMD EPYC).", "r²SCAN single point with density of states (9 atoms, 144 k-points, 1,152-point k-mesh for the density of states, spin-polarised): 15 s on 16 vCPUs (AMD EPYC).", "r²SCAN+SOC single point with density of states (9 atoms, 144 k-points, 1,152-point k-mesh for the density of states): 59 s on 16 vCPUs (AMD EPYC).", "Together these used 2.6 vCPU-hours."]}}